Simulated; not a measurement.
{"formula": "K2AgCoF6", "space_group": "C2/m", "property": "magnetic ground state among collinear orders", "method": {"name": "r²SCAN+U (U = 2.3 eV on Co)", "program": "dft", "known_error": "On oxides and halides with a U in our tests, it told rightly whether a magnet has a net moment or is an antiferromagnet in 158 of 184, missed measured ordered moments by 0.3 μB on average, and gave an order to 10 of 11 that really have none. Its competing phases and elements may have used any of our builds. Put on one zero, their energies agreed within 0.13 meV per atom in nine of ten, but about one magnetic run in fifty ended in another state."}, "notes": ["The moments are spins alone, and a site's is that within a sphere whose radius is about 0.4 of its atom's shortest bond.", "A label such as F1 counts that element's sites, in the structure's order.", "In our tests on five chlorides and bromides, the gap in r²SCAN with a U was up to 1.5 eV too narrow. We have tested no fluoride, whose gap may be several eV too narrow.", "With a U, an order of the d orbitals can distort a crystal far more than it really does."], "caution": "Some of these results are doubtful; see the notes after them.", "values": {"magnetic_order": "antiferromagnetic", "kind_of_order_is_decided_in_this_method": true, "net_moment_μB_per_formula_unit": 0.0, "site_moments_μB": {"Co": [3.08, -3.08], "F1": [0.08, -0.08], "F3": [0.09, -0.09], "F2": [0.11, -0.11]}, "list_of_orders": [{"order": "the ground state's order (spins opposed in all of the Co–Co pairs at 5.87 Å, all at 5.91 Å, all at 5.99 Å and none at 6.03 Å)", "energy_meV_per_magnetic_atom": -16.3}, {"order": "spins opposed in none of the Co–Co pairs at 5.87 Å, none at 5.91 Å, all at 5.99 Å and all at 6.03 Å", "energy_meV_per_magnetic_atom": -13.4}, {"order": "spins opposed in none of the Co–Co pairs at 5.87 Å, all at 5.91 Å, half at 5.99 Å and half at 6.03 Å", "energy_meV_per_magnetic_atom": -12.7}, {"order": "spins opposed in all of the Co–Co pairs at 5.87 Å, all at 5.91 Å, none at 5.99 Å and all at 6.03 Å", "energy_meV_per_magnetic_atom": -12.6}, {"order": "parallel spins", "energy_meV_per_magnetic_atom": 0}]}, "structure": {"cell": {"a": 8.266, "b": 8.668, "c": 5.87, "beta": 134.37}, "sites": [["K", "4g", 0, 0.2506, 0], ["Ag", "2c", 0, 0, 0.5], ["Co", "2d", 0, 0.5, 0.5], ["F", "4h", 0, 0.2739, 0.5], ["F", "4i", 0.2194, 0, 0.384], ["F", "4i", 0.3308, 0, 0.054]], "relaxed_in": "r²SCAN+U (U = 2.3 eV on Co)", "starting_structure": "a calculated one from the Open Quantum Materials Database"}, "ground_state": {"method": "r²SCAN+U", "program": "dft", "energy_above_hull_meV_per_atom": 2}, "notes_on_the_results": {"notes": ["By their coarse meshes of k-points, the list's energies can be several meV off.", "The crystal's relaxation began in space group R-3 with 10 atoms in the primitive cell, and didn't keep that symmetry.", "Spins are opposed in all of the Co–Co pairs at 5.87 Å and in all at 5.91 Å.", "This is the lowest state found from 15 collinear starts. The list's distances and energies, per Co, are from rougher runs with fewer k-points, on one structure close to the final one. With the two compared states relaxed and with the full k-points, this state lies 15.7 meV per Co below parallel spins. The list leaves out further states.", "The electrons with a U may settle in several states, and this is the lowest that a search found in this cell. The orbitals with a U have less symmetry than the starting structure, and the atoms were free to follow."]}}